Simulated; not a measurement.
{"formula": "CuMg5Cl12", "space_group": "C2/m", "property": "magnetic ground state among collinear orders", "method": {"name": "r²SCAN+U+rVV10 (U = 3 eV on Cu)", "program": "dft", "known_error": "It can choose the wrong order, or give one to a crystal that really has none, and on three antiferromagnets of divalent Cu in our tests, r²SCAN with a U made the strongest coupling 1.3 to 1.9 times the measured one. Its competing phases and elements may have used any of our builds. Put on one zero, their energies agreed within 0.13 meV per atom in nine of ten, but about one magnetic run in fifty ended in another state."}, "notes": ["The moments are spins alone, and a site's is that within a sphere whose radius is about 0.4 of its atom's shortest bond.", "A label such as Cl3 counts that element's sites, in the structure's order.", "In our tests on five chlorides and bromides, the gap in r²SCAN with a U was up to 1.5 eV too narrow."], "caution": "Some of these results are doubtful; see the notes after them.", "values": {"magnetic_order": "ferromagnetic", "kind_of_order_is_decided_in_this_method": false, "net_moment_μB_per_formula_unit": 1.0, "magnetisation_T": 0.03, "site_moments_μB": {"Cu": 0.62, "Cl3": 0.08}, "list_of_orders": [{"order": "spins opposed in half of the Cu–Cu pairs at 6.20 Å and all at 11.90 Å", "energy_meV_per_magnetic_atom": -0.2}, {"order": "spins opposed in half of the Cu–Cu pairs at 6.20 Å and none at 11.90 Å", "energy_meV_per_magnetic_atom": -0.2}, {"order": "spins opposed in none of the Cu–Cu pairs at 6.20 Å and all at 11.90 Å", "energy_meV_per_magnetic_atom": 0.0}, {"order": "parallel spins", "energy_meV_per_magnetic_atom": 0}, {"order": "spins opposed in all of the Cu–Cu pairs at 6.20 Å and none at 11.90 Å", "energy_meV_per_magnetic_atom": 0.3}]}, "structure": {"cell": {"a": 6.311, "b": 10.681, "c": 11.9, "beta": 101.58}, "sites": [["Cu", "2a", 0, 0, 0], ["Mg", "2d", 0, 0.5, 0.5], ["Mg", "4g", 0, 0.338, 0], ["Mg", "4h", 0, 0.1666, 0.5], ["Cl", "4i", 0.1234, 0, 0.3824], ["Cl", "4i", 0.3038, 0, 0.8759], ["Cl", "8j", 0.196, 0.1589, 0.1125], ["Cl", "8j", 0.1223, 0.3329, 0.3818]], "relaxed_in": "r²SCAN+U+rVV10 (U = 3 eV on Cu)", "starting_structure": "a calculated one from the Alexandria database"}, "ground_state": {"method": "r²SCAN+U+rVV10", "program": "dft", "energy_above_hull_meV_per_atom": 13}, "notes_on_the_results": {"notes": ["By their coarse meshes of k-points, the list's energies can be several meV off.", "The lowest orders that were compared lie within 1 meV per magnetic atom of each other, so in this method the crystal would order only below about 10 K, if at all, unless other pairs of spins couple more strongly.", "The magnetic order is undecided, since the lowest states are too close to rank with confidence. One of them has opposed spins and no net moment, and the values are for another.", "This is the lowest state found from 11 collinear starts. The list's distances and energies, per Cu, are from rougher runs with fewer k-points, on the structure relaxed from parallel spins. With the full k-points, and relaxed only where that promised a gain, the best other state lies within 0.1 meV per Cu of it. The list leaves out further states, from +0.4 up.", "The electrons with a U may settle in several states, and this is the lowest that a search found in this cell."]}}